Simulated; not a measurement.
{"formula": "BaZr(BO3)2", "space_group": "R-3", "property": "relaxed structure and formation energy", "method": {"name": "r²SCAN", "program": "dft", "known_error": "On oxides and halides in our tests, it missed measured formation enthalpies by 0.07 eV per atom and volumes by 1% on average. Its competing phases and elements may have used any of our builds. Put on one zero, their energies agreed within 0.13 meV per atom in nine of ten, but about one magnetic run in fifty ended in another state."}, "notes": ["A learned potential took the relaxation's first steps, and DFT finished it. No distortion of lower symmetry was looked for, except any that an order of spins or orbitals brings, so the crystal may be unstable against one.", "The hull is built from a list of measured and predicted phases of these elements, in the same method. Most of those were relaxed by a learned potential and then loosely by DFT, which in a few left the potential's cell as it was.", "In our tests the cohesive energies of 22 transition metals missed by 0.4 eV per atom on average, and a compound carries its elements' errors in proportion.", "The gap in r²SCAN is typically 20 to 30% too narrow, by our tests."], "structure": {"cell": {"a": 5.182, "c": 16.957}, "sites": [["Ba", "3a", 0, 0, 0], ["Zr", "3b", 0, 0, 0.5], ["B", "6c", 0, 0, 0.2384], ["O", "18f", 0.0345, 0.4619, 0.9066]], "relaxed_in": "r²SCAN", "before_relaxation": {"source": "a calculated one from the Alexandria database", "space_group": "R-3", "cell": {"a": 5.226, "c": 17.34}, "sites": [["Ba", "3a", 0, 0, 0], ["Zr", "3b", 0, 0, 0.5], ["B", "6c", 0, 0, 0.2375], ["O", "18f", 0.0355, 0.4594, 0.9059]]}}, "values": {"formation_energy_eV_per_atom": -3.178, "energy_above_hull_meV_per_atom": 0, "cohesive_energy_eV_per_atom": 6.89, "band_gap_eV": 4.88, "gap_is_direct": true, "least_direct_gap_eV": 4.88, "density_g_per_cm3": 4.37, "volume_Å3_per_atom": 13.15, "magnetic_order": "none", "dimensions_of_bonding": 3, "is_polar": false, "nearest_neighbours_Å": {"B–O": 1.37, "Zr–O": 2.09, "Ba–O": 2.8}, "neighbours": {"Ba": "12 O (6 at 2.80 and 6 at 3.29 Å)", "Zr": "6 O at 2.09 Å [ZrO₆ octahedron]", "B": "3 O at 1.37 Å", "O": "1 B at 1.37 Å, 1 Zr at 2.09 Å (B–O–Zr 137°) and 2 Ba at 2.80 and 3.29 Å"}, "shortest_distances_of_other_pairs_Å": {"Ba–B": 3.4}, "lowest_mixture_of_other_formulas": [{"formula": "BaB2O4", "space_group": "P2_1/c", "share_of_atoms": 0.7, "formation_energy_eV_per_atom": -2.903, "structure_is_from": "our own calculations"}, {"formula": "ZrO2", "space_group": "P2_1/c", "share_of_atoms": 0.3, "formation_energy_eV_per_atom": -3.742, "structure_is_from": "the Materials Project"}], "energy_above_that_mixture_meV_per_atom": -23}, "measured": ["Measured on BaZrB2O6 (R3c): volume 13.07 Å³/atom (diffraction)."], "notes_on_the_results": {"notes": ["Through its 12 O, Ba shares edges with 6 Ba, 6 Zr and 6 B. Through its 6 O, Zr shares edges with 6 Ba, and corners with 6 B. Through its 3 O, B shares edges with 3 Ba, and corners with 3 Zr.", "The formation energy is relative to bcc Ba, ω-Zr (lower in r²SCAN than its usual form), α-rhombohedral B and O₂ molecules.", "The BaB₂O₄ in the mixture lies 8 meV per atom below a measured form, which is in space group R3c (COD 2015570).", "Another structure of this formula, a measured one (COD 1510618) in space group R-3c, lies 1 meV per atom below the crystal, which counts as a tie, and has nearly the same volume.", "No moments survive from a start with parallel spins.", "The band gap is direct, at the zone-boundary point k = (0, 0, 1.5). Here k is in the reciprocal axes of the conventional cell."]}, "run_times": {"relaxation_and_ground_state": ["The learned potential PET-MAD, first guess at the structure, which DFT may not use (10 atoms): 10 s on 4 vCPUs (Intel Xeon).", "r²SCAN single point, 2 runs (10 atoms): 8 s (81 k-points, spin-polarised) and 9 s (320 k-points) on 4 vCPUs (AMD EPYC).", "r²SCAN relaxation (10 atoms, 81 k-points, 5 steps): 10 s on 4 vCPUs (AMD EPYC).", "r²SCAN single point with band energies, 3 runs (10 atoms, 81 k-points): from 6 s (bands at 7 k-points) to 13 s (bands at 91 k-points) on 4 vCPUs (AMD EPYC), summing to 26 s.", "Together these used 4.2 vCPU-minutes."]}}